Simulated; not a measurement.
{"formula": "Zr2FeSi", "space_group": "Amm2", "property": "plasma frequency and Fermi velocity", "method": {"name": "r²SCAN", "program": "The DFT code and BoltzTraP2 26.3.1", "known_error": "In our tests on 28 metals, its plasma frequencies missed the measured ones by 13% in the median and were mostly too high, most of all in the magnets Fe and FeSn, at 1.7 and 2.6 times the measured."}, "notes": ["BoltzTraP2 interpolated the bands from 264 irreducible k-points. The sums over the Fermi surface are at 300 K, without spin–orbit coupling. The plasma frequency is Drude's, unscreened. All electrons are taken to have one mean free path λ, which isn't calculated. Correlations that make electrons heavier are left out.", "These are the figures of the magnetic order that is given, and can change much with that order.", "The remaining notes are on the crystal's structure and ground state.", "r²SCAN puts the magnetic metals Cr, Fe and Co too low in energy beside many of their compounds, so one that has been made can seem unstable, most of all where that element is among its competing phases.", "r²SCAN can give a metal moments that are too large, or that the real one lacks, and can choose the wrong order."], "structure": {"cell": {"a": 3.904, "b": 3.608, "c": 10.096}, "sites": [["Zr", "2a", 0, 0, 0], ["Zr", "2b", 0.5, 0, 0.2872], ["Fe", "2a", 0, 0, 0.7276], ["Si", "2b", 0.5, 0, 0.5745]], "relaxed_in": "r²SCAN", "starting_structure": "a calculated one from the Alexandria database"}, "values": {"plasma_frequency_eV": 2.08, "rms_fermi_velocity_1e5_m_per_s": 2.35, "resistivity_times_mean_free_path_1e-16_ohm_m2": 28.7, "lowest_plasma_frequency_eV": 1.31, "highest_plasma_frequency_eV": 2.64, "resistivity_times_mean_free_path_along_best_axis_1e-16_ohm_m2": 18.6, "resistivity_times_mean_free_path_along_worst_axis_1e-16_ohm_m2": 63.4}, "ground_state": {"method": "r²SCAN", "program": "dft", "energy_above_hull_meV_per_atom": 136, "magnetic_order": "antiferromagnetic"}, "notes_on_the_results": {"notes": ["The plasma frequency is 2.64 eV along b, 2.07 along a and 1.31 along c, with a root mean square of 2.08. On their own k-mesh, these sums have 0.53 states per eV and atom at the Fermi level.", "The resistivity times λ is 18.6 × 10⁻¹⁶ Ω m² along b, 28.5 along a and 63.4 along c, with a harmonic mean of 28.7."]}, "run_times": {"this_property": ["r²SCAN single point with band energies, 3 runs (8 atoms, 600 k-points, spin-polarised): from 36 s (bands at 120 k-points) to 64 s (bands at 264 k-points) on 16 vCPUs (Intel Xeon), summing to 2.5 min.", "BoltzTraP2, band interpolation and Boltzmann transport, 2 runs (8 atoms, 14 bands): 4 s (120 irreducible k-points) and 5 s (264 irreducible k-points) on 4 vCPUs (AMD EPYC).", "Together these used 41 vCPU-minutes."]}}